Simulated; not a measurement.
{"title": "Ligand exchange on a hydrogen-ended face, on Si(100)-(2×1), with one H on each dimer atom: Al₂Cl₆ binds at Si–H and loses Cl as HCl", "sort": "ligand exchange on a hydrogen-ended face", "process": "Steps of this sort occur in a precursor's half-cycle of atomic layer deposition. These molecules and this surface are one of many combinations that were calculated for comparison, and need not be a working process.", "equation": "Si–H* + Al₂Cl₆ → Si–Al₂Cl₅* + HCl", "notation": "A star marks what is bound to the surface.", "surface": "Si(100)-(2×1), with one H on each dimer atom", "molecules": ["Al₂Cl₆, aluminium trichloride dimer", "HCl, hydrogen chloride"], "series": [{"series": "on several surfaces: Al₂Cl₆ binds at X–H and loses Cl as HCl", "what_changes": "the surface", "here": "Si(100)-(2×1), with one H on each dimer atom"}, {"series": "on Si(100)-(2×1), with one H on each dimer atom: M₂Cl₆ binds at Si–H and loses Cl as HCl", "what_changes": "the central atom M", "here": "Al"}, {"series": "on Si(100)-(2×1), with one H on each dimer atom: Al₂L₆ binds at Si–H and loses L as HL", "what_changes": "the ligand L", "here": "Cl"}, {"series": "on Si(100)-(2×1), with one H on each dimer atom: a precursor of Al binds at Si–H and loses Cl as HCl", "what_changes": "the rest of the precursor", "here": "Al₂Cl₆"}], "method": {"slab": "The slab was cut from the bulk crystal, with 7 atomic layers and an H-capped back. The lowest 2 layers and their H are held. The cell has r²SCAN+rVV10's own lattice constants. This is the flat monohydride, whereas a wafer that was last cleaned in HF is rougher and richer in H. For this record DFT relaxed all but the 32 held atoms of the slab's 80 (Si₅₆H₂₄), in a periodic cell of 10.87 by 10.87 Å at 90° (1.18 nm²) that is 27.5 Å high. Any DFT that went into making the slab beforehand, as for its lattice constants, was done in our DFT code, another plane-wave PAW code.", "dft": "Plane-wave PAW DFT in VASP 6.6.1, with a cutoff of 500 eV, a 2×2 mesh of k-points shifted from Γ by 0.5 and 0.5 of a step, Gaussian smearing of 0.01 eV and a dipole correction. Each gas is one molecule in a box, at the same cutoff. The PAW datasets are VASP's Al, Cl_h, H_GW and Si, whose projectors are applied in real space on slabs. Structures were converged on r²SCAN+rVV10's own forces, to 0.03 eV/Å unless a doubt says otherwise, by our optimiser, in which a learned potential only chooses the next point. Each energy is then a single point from a fresh start, with its total moment held at a whole number. Where a closed shell on a slab had orbitals that polarise easily, or a narrow gap, a start with opposed moments was tried too, and a triplet if that won, if the gap was narrow or, in r²SCAN+rVV10, if one atom had filled and empty levels close together. A molecule with a small gap was tried at other total moments. Other methods began from r²SCAN+rVV10's moments, and on a slab kept an open shell's total. The lowest state is given, and that search can miss a lower one. The values in HSE06-D3(BJ), rev-vdW-DF2 and RPBE are such single points on r²SCAN+rVV10's structures, and not those methods' own minima or saddles. RPBE has no dispersion term, so can put a state that dispersion binds, as it does a large adsorbed molecule, far too high. Short launches in RPBE start each run, seed its spins, and print the charges of r²SCAN+rVV10's orbitals, which they then hold still. Their energies and forces, of which VASP can warn, aren't used.", "search": "Paths were searched with the potential PET-MAD (PET-MAD-S 1.6, learned from r²SCAN without spin), with D3(BJ) added. From 2 choices of reacting atoms it relaxed 224 poses with the bonds half made, tried to climb from 32 of them to saddles, and drove the bonds from 20 other starts, and found 18 paths, repeats included. A second learned potential made 166 further searches for saddles and relaxed 200 poses of the adsorbed gas. The path that is given began as the second potential's proposal. 9 of the lowest paths were then tried in DFT. The record gives one that runs downhill from the gas if there is one, and otherwise the lowest, preferring those without side reactions. Each saddle has a negative curvature in DFT, and was followed down on both sides. A lower path, or another reaction altogether, may exist. Any barrier between the gas and the path's start wasn't searched for in DFT.", "zero_point_terms": "They are harmonic, from the vibrations of 14 atoms at and around the reacting bonds, with all the others held. Each is for r²SCAN+rVV10's own states, and needn't suit a method whose value is between others. DFT's are from central differences of 0.03 Å, which soften the turning of an X–H, so that a free H₂'s or HF's reads up to about 200i cm⁻¹. "}, "known_errors": ["This sort of step hasn't been checked against measurements. Where 17 of our saddles' energies from the gas were set against experiments, mostly for small molecules on silicon and metals, r²SCAN+rVV10 was off by 0.38 eV on average (70% of their mean size), and too low in 16. On the same structures the error was 0.30 eV (55%) in rev-vdW-DF2, 0.28 eV (51%) in RPBE. These checks, and any counts of repeated searches, are from calculations in our DFT code, another code. On our DFT code's structures for 81 cases, VASP's barriers and energies differed from that code's by a mean 0.016 eV in r²SCAN+rVV10 (1.4% of their mean size), by 0.009 eV or less in HSE06-D3(BJ) and RPBE (under 1%), and by 0.031 eV in rev-vdW-DF2 (3%). In the 38 quickest of 64 cases that were repeated whole, r²SCAN+rVV10's values differed by a median 0.013 eV (1%). But three of those searches ended with another path or site, and had values up to fourfold, or 1.5 eV, apart.", "In 97 random steps of this kind, searched with one potential, a second search with twice the tries found a path more than 0.1 eV lower, or one with no barrier, in 16, where barriers averaged 0.9 eV. Three slower ones hadn't ended, and neither search can find a mechanism that wasn't among its routes.", "In our DFT code, a finer k-mesh moved barriers and reaction energies by under 0.01 eV on average (under 1%), and by 0.17 eV at most.", "Energies are electronic ones, extrapolated to no smearing, with no zero-point, thermal or entropy terms and no spin–orbit coupling. They hold for this slab and coverage, and the slab's size wasn't varied for this case."], "doubts": ["Some of these results are doubtful; see the notes after them."], "reacting_bonds": {"site_and_mechanism": "at a SiH bonded to three Si, with that group's own hydrogen", "bonds_to_form": ["H79–Cl84", "Al81–Si55"], "bonds_to_break": ["Si55–H79"], "bonds_free_to_break_or_stay": ["Al81–Cl84", "Al85–Cl84"]}, "outcome": "Two saddles were found on the path.", "values": [{"quantity": "barrier", "definition": "The energy of saddle 2 less that of the path's start. It's the path's largest rise from a minimum to a later saddle.", "eV": {"r²SCAN+rVV10": 1.74, "HSE06-D3(BJ)": 1.63, "rev-vdW-DF2": 1.62, "RPBE": 1.76}, "agreement": "The slab's 3 methods with dispersion span 0.12 eV, or 7% of r²SCAN+rVV10's value.", "zero_point_term_to_add_eV": {"r²SCAN+rVV10": -0.03}}, {"quantity": "saddle's energy from the gas", "definition": "The energy of saddle 2 less that of the reactants apart. It's negative where the saddle lies below the gas's level.", "eV": {"r²SCAN+rVV10": 1.17, "HSE06-D3(BJ)": 0.82, "rev-vdW-DF2": 1.02, "RPBE": 2.23}, "agreement": "The slab's 3 methods with dispersion agree on the sign, and span 0.35 eV, or 30% of r²SCAN+rVV10's value. RPBE, without dispersion, has the same sign as r²SCAN+rVV10.", "zero_point_term_to_add_eV": {"r²SCAN+rVV10": -0.02}}, {"quantity": "reverse barrier, with further reactions", "definition": "The energy of saddle 2 less that of the path's end. It's the largest such rise on the way back from the path's end. It isn't that of the equation as written, since other bonds have changed too (in the path's end, H79–Cl82 formed, and H79–Cl84 parted).", "eV": {"r²SCAN+rVV10": 0.44, "HSE06-D3(BJ)": 0.4, "rev-vdW-DF2": 0.43, "RPBE": 0.58}, "agreement": "The slab's 3 methods with dispersion span 0.04 eV, or 9% of r²SCAN+rVV10's value.", "zero_point_term_to_add_eV": {"r²SCAN+rVV10": 0.01}}, {"quantity": "largest rise", "definition": "Each method's own largest rise from one state to a later one, between the reactants and the products, among the states that it calculated. In r²SCAN+rVV10 it's from the path's start to saddle 2.", "eV": {"r²SCAN+rVV10": 1.74, "HSE06-D3(BJ)": 1.63, "rev-vdW-DF2": 1.62, "RPBE": 2.23}, "agreement": "The slab's 3 methods with dispersion span 0.12 eV, or 7% of r²SCAN+rVV10's value.", "zero_point_term_to_add_eV": {"r²SCAN+rVV10": -0.03}}, {"quantity": "adsorption energy", "definition": "The energy of the path's start less that of the reactants apart. It's negative where the gas binds, before it reacts. Only places near the reacting sites were searched.", "eV": {"r²SCAN+rVV10": -0.57, "HSE06-D3(BJ)": -0.81, "rev-vdW-DF2": -0.6, "RPBE": 0.47}, "agreement": "The slab's 3 methods with dispersion agree on the sign, and span 0.24 eV, or 42% of r²SCAN+rVV10's value. RPBE, without dispersion, has the opposite sign to r²SCAN+rVV10.", "zero_point_term_to_add_eV": {"r²SCAN+rVV10": 0.01}}, {"quantity": "reaction energy", "definition": "The energy of the products apart less that of the reactants apart. It's negative where the step releases energy. The surface after was relaxed from this path's end, and may not be in its lowest form.", "eV": {"r²SCAN+rVV10": 0.92, "HSE06-D3(BJ)": 0.54, "rev-vdW-DF2": 0.74, "RPBE": 1.29}, "agreement": "The slab's 3 methods with dispersion agree on the sign, and span 0.38 eV, or 41% of r²SCAN+rVV10's value. RPBE, without dispersion, has the same sign as r²SCAN+rVV10.", "zero_point_term_to_add_eV": {"r²SCAN+rVV10": -0.05}}, {"quantity": "reaction energy before anything leaves, with further reactions", "definition": "The energy of the path's end less that of the reactants apart. It isn't that of the equation as written, since other bonds have changed too (in the path's end, H79–Cl82 formed, and H79–Cl84 parted).", "eV": {"r²SCAN+rVV10": 0.73, "HSE06-D3(BJ)": 0.42, "rev-vdW-DF2": 0.58, "RPBE": 1.65}, "agreement": "The slab's 3 methods with dispersion agree on the sign, and span 0.31 eV, or 42% of r²SCAN+rVV10's value. RPBE, without dispersion, has the same sign as r²SCAN+rVV10.", "zero_point_term_to_add_eV": {"r²SCAN+rVV10": -0.03}}, {"quantity": "desorption energy of what leaves, with further reactions", "definition": "The energy of the products apart less that of the path's end. It includes the surface's relaxation afterwards, and no barrier to it was searched for. It isn't that of the equation as written, since other bonds have changed too (in the path's end, H79–Cl82 formed, and H79–Cl84 parted).", "eV": {"r²SCAN+rVV10": 0.19, "HSE06-D3(BJ)": 0.13, "rev-vdW-DF2": 0.16, "RPBE": -0.36}, "agreement": "The slab's 3 methods with dispersion agree on the sign, and span 0.06 eV, or 32% of r²SCAN+rVV10's value. RPBE, without dispersion, has the opposite sign to r²SCAN+rVV10.", "zero_point_term_to_add_eV": {"r²SCAN+rVV10": -0.01}}], "rate_constants": {"about": "log₁₀ of rates in s⁻¹ over one saddle at one site, by harmonic transition-state theory. Each takes its method's energies, and r²SCAN+rVV10's quantum vibrations of the atoms that the zero-point terms cover, with those under 50 cm⁻¹ raised to that. The spread is that of the methods with dispersion. It isn't the whole error, since tunnelling, other paths, anharmonic motion and the other atoms' entropy are left out. None is given where a barrier is too low for the theory, or from a molecule that the method binds by under 3kT. They haven't been checked against measurements, and aren't rates of growth or etching.", "tables": [{"of": "From the gas over saddle 2. It's for a free site and an ideal gas at 1 Torr, and holds while adsorbed molecules mostly desorb again. None is given where they would mostly fill the site.", "rates": [{"celsius": 100, "log10_per_second": {"r²SCAN+rVV10": -15.7, "HSE06-D3(BJ)": -10.9, "rev-vdW-DF2": -13.6, "RPBE": -30.0}, "spread_in_decades": 4.8}, {"celsius": 200, "log10_per_second": {"r²SCAN+rVV10": -12.1, "HSE06-D3(BJ)": -8.4, "rev-vdW-DF2": -10.5, "RPBE": -23.4}, "spread_in_decades": 3.7}, {"celsius": 300, "log10_per_second": {"r²SCAN+rVV10": -9.8, "HSE06-D3(BJ)": -6.7, "rev-vdW-DF2": -8.4, "RPBE": -19.1}, "spread_in_decades": 3.1}, {"celsius": 400, "log10_per_second": {"r²SCAN+rVV10": -8.1, "HSE06-D3(BJ)": -5.5, "rev-vdW-DF2": -7.0, "RPBE": -16.1}, "spread_in_decades": 2.6}]}, {"of": "From the path's start over saddle 2. The molecule can desorb instead, so this doesn't rank gases by how readily they react.", "rates": [{"celsius": 100, "log10_per_second": {"r²SCAN+rVV10": -10.2, "HSE06-D3(BJ)": -8.7, "rev-vdW-DF2": -8.5, "RPBE": null}, "spread_in_decades": 1.7}, {"celsius": 200, "log10_per_second": {"r²SCAN+rVV10": -5.3, "HSE06-D3(BJ)": -4.0, "rev-vdW-DF2": -3.9, "RPBE": null}, "spread_in_decades": 1.4}, {"celsius": 300, "log10_per_second": {"r²SCAN+rVV10": -2.0, "HSE06-D3(BJ)": -1.0, "rev-vdW-DF2": -0.9, "RPBE": null}, "spread_in_decades": 1.1}, {"celsius": 400, "log10_per_second": {"r²SCAN+rVV10": 0.3, "HSE06-D3(BJ)": 1.1, "rev-vdW-DF2": 1.2, "RPBE": null}, "spread_in_decades": 0.9}]}]}, "notes": ["A separate search over sites and conformers found no product of this equation alone that lies more than 0.05 eV below this path's.", "The first search's path had its top at +1.17 eV from the reactants apart in r²SCAN+rVV10, and a saddle at which none of the step's bonds was clearly changing. So the search was repeated from another seed. That gave a path whose saddles and end reach +1.16 eV, and whose last energy, with any further reactions, is +0.90 eV. It was less sound or not clearly better, so this record gives the first. The first's last energy is +0.92 eV.", "HSE06-D3(BJ)'s exact exchange is on VASP's coarser grid (PRECFOCK = Fast). "], "states": {"about": "All of these are r²SCAN+rVV10's, unless a key names another method. An atom's number is its place in the cell, and a bonded neighbour is any atom within about 1.3 times the sum of the covalent radii, which at a saddle can be a mere contact. Energies count from the surface before the step, with any arriving gas far away. An imaginary wavenumber is from DFT's curvature along a direction that the optimiser's model gave, so its size is roughly a lower limit. Stiff vibrations are the harmonic ones above 1300 cm⁻¹, of the atoms around the reacting bonds alone. A slab's gap and edges are those of the whole thin slab at its k-points, surface states and underside included, so they aren't the material's own. Those points omit Γ, so they can overstate even the slab's gap, and serve only to compare states. Where a molecule has no bound empty level, its LUMO is a state of its box. The dipole is the whole cell's, and is positive where its positive end is on top. Bader's charges are left out where their basins were doubtful, and on a slab with covalent bonds between like atoms, where their signs can mislead. Hirshfeld's are on another scale, and are usually several times smaller. ", "in_order": [{"state": "the surface before the step", "is": "a minimum", "lengths_Å": {"Si55–H79": 1.49}, "stiff_vibrations_per_cm": [2153, 2159], "bonded_neighbours_Å": {"Si55": "H79 1.49, Si47 2.35, Si42 2.36, Si54 2.41", "H79": "Si55 1.49"}, "hirshfeld_charges_e": {"Si55": 0.07, "H79": -0.07}, "gap_eV": {"r²SCAN+rVV10": 1.69, "HSE06-D3(BJ)": 2.12}, "band_edges_from_the_vacuum_eV": {"r²SCAN+rVV10": {"highest_filled": -5.25, "lowest_empty": -3.56}, "HSE06-D3(BJ)": {"highest_filled": -5.5, "lowest_empty": -3.38}}, "dipole_e_Å": 0.04}, {"state": "the arriving gas", "is": "a molecule of Al₂Cl₆", "lengths_Å": {"Al81–Cl84": 2.26, "Al85–Cl84": 2.26}, "bonded_neighbours_Å": {"Al81": "Cl82 2.07, Cl83 2.07, Cl88 2.26, Cl84 2.26", "Cl84": "Al85 2.26, Al81 2.26", "Al85": "Cl86 2.07, Cl87 2.07, Cl84 2.26, Cl88 2.26"}, "hirshfeld_charges_e": {"Al81": 0.39, "Cl84": -0.02, "Al85": 0.39}, "homo_lumo_gap_eV": {"r²SCAN+rVV10": 6.91, "HSE06-D3(BJ)": 7.5}}, {"state": "the path's start", "is": "a minimum", "energy_eV": -0.57, "lengths_Å": {"H79–Cl84": 2.99, "Al81–Si55": 4.09, "Si55–H79": 1.49, "Al81–Cl84": 2.26, "Al85–Cl84": 2.27}, "stiff_vibrations_per_cm": [2145, 2161], "bonded_neighbours_Å": {"Si55": "H79 1.49, Si47 2.35, Si42 2.35, Si54 2.40", "H79": "Si55 1.49", "Al81": "Cl83 2.08, Cl82 2.08, Cl84 2.26, Cl88 2.28", "Cl84": "Al81 2.26, Al85 2.27", "Al85": "Cl86 2.07, Cl87 2.08, Cl88 2.26, Cl84 2.27"}, "hirshfeld_charges_e": {"Si55": 0.06, "H79": -0.09, "Al81": 0.39, "Cl84": 0.01, "Al85": 0.39}, "gap_eV": {"r²SCAN+rVV10": 1.69, "HSE06-D3(BJ)": 2.12}, "dipole_e_Å": -0.03}, {"state": "saddle 1", "is": "a saddle", "energy_eV": -0.19, "lengths_Å": {"H79–Cl84": 2.62, "Al81–Si55": 3.18, "Si55–H79": 1.56, "Al81–Cl84": 2.83, "Al85–Cl84": 2.17}, "angles_deg": {"Si55–H79–Cl84": 118, "Al81–Cl84–H79": 38, "Al85–Cl84–H79": 118, "H79–Si55–Al81": 18, "Cl84–Al81–Si55": 74}, "stiff_vibrations_per_cm": [1956, 2183], "bonded_neighbours_Å": {"Si55": "H79 1.56, Si42 2.34, Si47 2.35, Si54 2.39", "H79": "Si55 1.56, Al81 1.77", "Al81": "H79 1.77, Cl82 2.09, Cl83 2.11, Cl88 2.24, Cl84 2.83", "Cl84": "Al85 2.17, Al81 2.83", "Al85": "Cl86 2.08, Cl87 2.09, Cl84 2.17, Cl88 2.30"}, "hirshfeld_charges_e": {"Si55": 0.1, "H79": -0.1, "Al81": 0.4, "Cl84": -0.08, "Al85": 0.37}, "gap_eV": {"r²SCAN+rVV10": 1.64, "HSE06-D3(BJ)": 2.07}, "dipole_e_Å": -0.44}, {"state": "intermediate 1", "is": "a minimum", "energy_eV": -0.26, "lengths_Å": {"H79–Cl84": 2.8, "Al81–Si55": 3.1, "Si55–H79": 1.57, "Al81–Cl84": 3.47, "Al85–Cl84": 2.13}, "other_bonds_since_the_reactants": "H79–Al81 formed"}, {"state": "saddle 2", "is": "a saddle", "energy_eV": 1.17, "lengths_Å": {"H79–Cl84": 1.33, "Al81–Si55": 2.45, "Si55–H79": 2.81, "Al81–Cl84": 3.73, "Al85–Cl84": 2.37}, "angles_deg": {"Si55–H79–Cl84": 148, "Al81–Cl84–H79": 26, "Al85–Cl84–H79": 98, "H79–Si55–Al81": 59, "Cl84–Al81–Si55": 77}, "imaginary_wavenumber_per_cm": 375, "stiff_vibrations_per_cm": [2167, 2350], "bonded_neighbours_Å": {"Si55": "Si47 2.37, Si42 2.37, Si54 2.42, Al81 2.45", "H79": "Cl84 1.33", "Al81": "Cl83 2.10, Cl82 2.12, Cl88 2.39, Si55 2.45", "Cl84": "H79 1.33, Al85 2.37", "Al85": "Cl87 2.07, Cl86 2.08, Cl88 2.20, Cl84 2.37"}, "hirshfeld_charges_e": {"Si55": -0.07, "H79": 0.09, "Al81": 0.28, "Cl84": 0.15, "Al85": 0.39}, "gap_eV": {"r²SCAN+rVV10": 1.69, "HSE06-D3(BJ)": 2.12}, "dipole_e_Å": -0.28}, {"state": "the path's end", "is": "a minimum", "energy_eV": 0.73, "lengths_Å": {"H79–Cl84": 1.64, "Al81–Si55": 2.41, "Si55–H79": 4.01, "Al81–Cl84": 3.75, "Al85–Cl84": 2.22}, "stiff_vibrations_per_cm": [2150], "bonded_neighbours_Å": {"Si55": "Si42 2.36, Si47 2.36, Si54 2.41, Al81 2.41", "H79": "Cl82 1.49, Cl84 1.64", "Al81": "Cl83 2.10, Cl82 2.28, Cl88 2.30, Si55 2.41", "Cl84": "H79 1.64, Al85 2.22", "Al85": "Cl86 2.08, Cl87 2.08, Cl84 2.22, Cl88 2.27"}, "hirshfeld_charges_e": {"Si55": -0.07, "H79": 0.06, "Al81": 0.29, "Cl84": -0.01, "Al85": 0.37}, "gap_eV": {"r²SCAN+rVV10": 1.7, "HSE06-D3(BJ)": 2.13}, "dipole_e_Å": -0.29, "other_bonds_since_the_reactants": "H79–Cl82 formed"}, {"state": "the surface after the step", "is": "a minimum", "lengths_Å": {"Al81–Si55": 2.4}, "stiff_vibrations_per_cm": [2139], "bonded_neighbours_Å": {"Si55": "Si42 2.36, Si47 2.36, Si54 2.41, Al81 2.40", "Al81": "Cl83 2.09, Cl82 2.29, Cl88 2.31, Si55 2.40", "Al85": "Cl87 2.07, Cl86 2.08, Cl88 2.25, Cl82 2.26"}, "hirshfeld_charges_e": {"Si55": -0.06, "Al81": 0.3, "Al85": 0.39}, "gap_eV": {"r²SCAN+rVV10": 1.7, "HSE06-D3(BJ)": 2.13}, "band_edges_from_the_vacuum_eV": {"r²SCAN+rVV10": {"highest_filled": -5.76, "lowest_empty": -4.06}, "HSE06-D3(BJ)": {"highest_filled": -6.03, "lowest_empty": -3.9}}, "dipole_e_Å": -0.29, "other_bonds_since_the_reactants": "Cl82–Al85 formed"}, {"state": "the leaving gas", "is": "a molecule of HCl", "lengths_Å": {"H79–Cl84": 1.28}, "stiff_vibrations_per_cm": [2974], "bonded_neighbours_Å": {"H79": "Cl84 1.28", "Cl84": "H79 1.28"}, "hirshfeld_charges_e": {"H79": 0.11, "Cl84": -0.11}, "homo_lumo_gap_eV": {"r²SCAN+rVV10": 7.79, "HSE06-D3(BJ)": 8.3}}]}, "structures": {"about": "Positions in Å of the reacting groups and the atoms that hold them, with the vacuum along +z. The slab is periodic in its plane, so two bonded atoms may be printed a cell apart. The minima and saddles are r²SCAN+rVV10's.", "the path's start": "Si42 6.87 9.43 13.72; Si47 9.59 12.16 13.72; Si54 10.37 8.65 14.93; Si55 8.67 10.35 14.91; H79 8.31 10.70 16.31; Al81 7.21 11.77 18.45; Cl82 8.08 13.45 17.59; Cl83 8.34 10.22 19.25; Cl84 5.48 10.99 17.23; Al85 4.05 11.75 18.80; Cl86 3.11 10.13 19.69; Cl87 2.94 13.40 18.19; Cl88 5.77 12.49 20.06", "saddle 1": "Si42 6.84 9.41 13.70; Si47 9.61 12.19 13.75; Si54 10.41 8.61 14.92; Si55 8.72 10.29 14.80; H79 8.27 10.50 16.27; Al81 8.33 11.58 17.67; Cl82 8.09 13.56 17.03; Cl83 10.30 10.99 18.15; Cl84 5.73 10.98 16.74; Al85 5.10 11.15 18.80; Cl86 4.19 9.42 19.51; Cl87 4.23 13.01 19.21; Cl88 7.25 11.16 19.59", "saddle 2": "Si42 6.88 9.43 13.75; Si47 9.59 12.14 13.72; Si54 10.37 8.64 14.92; Si55 8.67 10.36 14.99; H79 6.44 11.11 16.53; Al81 8.92 11.05 17.33; Cl82 7.91 12.83 17.86; Cl83 10.89 10.86 18.06; Cl84 5.22 10.81 16.94; Al85 5.78 9.89 19.05; Cl86 4.56 8.21 19.12; Cl87 5.58 11.41 20.43; Cl88 7.86 9.34 18.62", "the path's end": "Si42 6.87 9.43 13.75; Si47 9.60 12.15 13.71; Si54 10.38 8.64 14.90; Si55 8.68 10.36 14.96; H79 6.37 11.99 17.80; Al81 8.79 10.79 17.32; Cl82 7.68 12.65 18.03; Cl83 10.70 10.95 18.20; Cl84 5.06 11.03 17.56; Al85 5.68 9.67 19.20; Cl86 4.51 7.95 19.18; Cl87 5.91 10.79 20.94; Cl88 7.76 9.10 18.49"}, "notes_on_the_results": {"doubts": ["By the path's end, H79–Cl82 formed, and H79–Cl84 parted too. The equation doesn't show that, and the energies include it.", "Another proposed path, which might be lower, came to nothing in DFT. It reacted in another way first.", "At saddle 2 none of the step's own bonds is clearly forming or breaking: each is either well beyond a bond's length or little changed by the unstable mode, in which H79 moves most. So it's either a very loose saddle or that of another motion on the way, such as a group's turning. Values that rest on it are this path's, and a better path may lie lower."]}, "run_times": ["search for the step's paths with the learned potential PET-MAD and D3(BJ), 2 runs (88 atoms): 2,133 to 3,472 s each on 16 vCPUs (AMD EPYC).", "first guesses at the step's saddles with the learned potential PET-MAD and D3(BJ), 2 runs (88 atoms): 148 to 275 s each on 16 vCPUs (AMD EPYC, Intel Xeon).", "searches for saddles and their ends with a learned potential, and not DFT, 6 runs (88 atoms): 19 to 166 s each on one shared H100.", "relaxations with a learned potential, and not DFT, 3 runs (86 to 88 atoms): 15 to 40 s each on one shared H100.", "checks of the proposed structures with the learned potential PET-MAD and D3(BJ), 3 runs (88 atoms): 28 to 123 s each on 8 vCPUs (AMD EPYC, Intel Xeon).", "search for the lowest product with the learned potential PET-MAD and D3(BJ) (88 atoms): 179 s on 16 vCPUs (AMD EPYC).", "single points of a molecule or a capped cluster in HSE06-D3(BJ), ωB97M-V, r²SCAN+rVV10, in a triple-zeta basis, in PySCF (14 atoms): 63 s on 8 vCPUs (AMD EPYC)."]}